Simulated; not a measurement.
{"formula": "Al2Si2O7", "space_group": "C2/c", "property": "point defect", "of": {"defect": "Al vacancy"}, "method": {"name": "HSE06 supercell at one k-point, with the atoms held where r²SCAN left them after a search in PBEsol, and corrected for its size", "program": "VASP 6.6.1, with our DFT code for the band gap and the permittivities, and pydefect 0.10.1 for the correction", "known_error": "This sort of defect wasn't checked systematically, but donors' levels deeper than 0.1 eV were 0.3 eV from measured ones on average, and anion vacancies' 0.5 eV; it binds localised holes less deeply than our study in r²SCAN, by up to 2 eV in the widest gaps."}, "notes": ["Charges from +3 to −3 were calculated, in a supercell of 88 atoms whose images lie 9.5 Å apart. There, at one mean-value k-point, away from Γ, VASP relaxed 68 defect structures with PBEsol, and then, with r²SCAN, the best at each charge that the defect held. A relaxation stops, often at its first step in the second functional, once it is predicted to gain under 4 meV more in the first or 8 meV in the second, and that gain is counted. One that runs out of steps may have up to 50 meV left. The size correction (after Kumagai and Oba) uses a static permittivity of 5.7 to 7.1 by axis.", "Only the nearest neighbours are listed, so longer bonds may be left out.", "The remaining notes are on the crystal's structure and ground state.", "The gap in r²SCAN is typically 20 to 30% too narrow, by our tests."], "caution": "Some of these results are doubtful; see the notes after them.", "values": {"host_band_gap_eV": 7.19, "stable_charges": null, "transition_levels": [{"charges": "+2/+1", "above_valence_band_eV": null, "below_conduction_band_eV": null}, {"charges": "+1/0", "above_valence_band_eV": null, "below_conduction_band_eV": null}, {"charges": "0/-3", "above_valence_band_eV": null, "below_conduction_band_eV": null}]}, "structure": {"cell": {"a": 6.91, "b": 7.656, "c": 9.4, "beta": 111.5}, "sites": [["Al", "8f", 0.1753, 0.0743, 0.4782], ["Si", "8f", 0.2386, 0.2533, 0.7953], ["O", "4e", 0, 0.6817, 0.25], ["O", "8f", 0.1078, 0.0901, 0.1055], ["O", "8f", 0.2144, 0.4209, 0.106], ["O", "8f", 0.2192, 0.2685, 0.366]], "relaxed_in": "r²SCAN", "starting_structure": "a calculated one from the Materials Project"}, "ground_state": {"method": "r²SCAN", "program": "our DFT code", "energy_above_hull_meV_per_atom": 8, "magnetic_order": "none"}, "notes_on_the_results": {"notes": ["VASP then ran HSE06 on five of the defect's structures and on the perfect cell, with the atoms held. Those are the states that were stable in r²SCAN or might become so, and the hybrid hasn't tested any other charge. The valence-band top is the perfect cell's highest level, moved by r²SCAN's step from its k-point to the true top, and the gap of 7.2 eV is HSE06's by our DFT code.", "As the Fermi level rises through the gap, the defect's charge seems to go from +2 to +1, then 0, then −3. (+2/+1) isn't settled, and came out 0.70 eV above the valence-band top and 6.49 eV below the conduction-band bottom. (+1/0) isn't settled, and came out 1.89 eV above the valence-band top and 5.30 eV below the conduction-band bottom. (0/−3) isn't settled: at a charge of −1, a further hole may well be held like the one before it, but this method can't show by how much. The charge of 0 may not be stable at all, since the state at a charge of −1 may lie lower.", "Counting from the valence-band top, the study from r²SCAN's energies, in the same gap, has (+2/+1) at 1.00 eV; (+1/0) at 1.84 eV; (0/−2) unsettled at 2.03 eV; (−2/−3) at 3.56 eV. That study's energy at a charge of −2 isn't plain r²SCAN's, whose self-interaction tends to spread a carrier. The trapped hole's energy is taken from its orbital, as calculated in the same structure without that carrier. Not all of that study's levels are settled.", "At a charge of −3, its 5 nearest O (at first 1.74 to 1.91 Å away) move by 0.1 to 0.6 Å outwards. At a charge of 0, with one unpaired electron and 77% of the atoms' spin on one O, one O atom nearby moves 2.4 Å, into the empty site, and then has 1 O at 1.39 Å. At a charge of +1, one O atom nearby moves 2.0 Å, into the empty site, and then has 2 O at 1.47 Å. At a charge of +2, with one unpaired electron and 95% of the atoms' spin on three O, one O atom nearby moves 2.0 Å, into the empty site, and then has 1 O at 1.20 Å.", "At a charge of +2, HSE06 leaves a force of 1.7 eV/Å, net of any in the perfect cell, on an atom, so that state might gain up to some tenths of an eV by relaxing. With self-interaction taken out, the study in r²SCAN traps a hole 3.56 eV from the valence-band top, at a charge of −2. Methods can differ by half an eV or more on such a carrier, even on one structure.", "At a charge of +3 and −1 at least one starting structure didn't settle, or rearranged the whole cell, and is left out. At a charge of −1 or above, the vacancy's holes can bond the anions around it in many ways. So further starting structures brought those anions together, or moved one towards the empty site. The most promising new structures, if any, were also relaxed in r²SCAN, and count where it finds them clearly lower. A still lower one isn't ruled out.", "These further numbers aren't settled. By HSE06's own states, at +2, +1, 0, −2 and −3, (0/−3) lies 2.56 eV above the valence-band top.", "The study in r²SCAN has these doubts, which the hybrid hasn't tested. With the Fermi level at the valence-band top, Si on Al's site and a distant vacancy of Si together cost 0.9 eV less, so there this vacancy may turn into such a pair.", "HSE06 often makes so wide a gap too narrow, by a few tenths of an eV or, in the widest, by over 2 eV, so levels may lie further from one edge or both than is given, and one just inside the true gap may be missed."]}, "run_times": {"this_property": ["Our DFT code, r²SCAN single point (22 atoms, 45 k-points): 8 s on 4 vCPUs (AMD EPYC).", "Our DFT code, HSE06 single point (22 atoms, 30 k-points): 32 s on 16 vCPUs (AMD EPYC).", "Our DFT code, r²SCAN single point with band energies (22 atoms, 108 k-points, bands at 4 k-points): 6 s on 16 vCPUs (AMD EPYC).", "Our DFT code, r²SCAN DFPT Γ-point phonons, permittivity and Born charges with their ground state (22 atoms, 45 k-points, further k-points of its own for the field's response): 4 s on one H100 GPU.", "pydefect, finite-size charge corrections, 86 runs: 2 to 4 s each on 4 vCPUs, summing to 3.8 min.", "Its runs, timed or not, include those on the perfect crystal, and the semilocal search for the defect's structures."]}}